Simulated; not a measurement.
{"formula": "ScCo6Sn6", "space_group": "P6/mmm", "property": "magnetic moments under pressure", "method": {"name": "r²SCAN, from cells of slightly less and more volume with the shape and atoms relaxed, at 0 K", "program": "dft", "known_error": "In our tests of r²SCAN on three strongly magnetic metals, the net moment's fall with pressure was within 12% of the measured one in two of them, but three times too small in YFe₂, and in 29 crystals whose d ln m/d ln V was 1 or more, another meta-GGA found no magnetic order in half, and typically differed by a factor of two in the rest."}, "notes": ["The values leave out spin–orbit coupling.", "The remaining notes are on the crystal's structure and ground state.", "r²SCAN puts the magnetic metals Cr, Fe and Co too low in energy beside many of their compounds, so one that has been made can seem unstable, most of all where that element is among its competing phases. r²SCAN puts grey tin, the reference for Sn, about 0.1 eV per atom too far below white tin, the metal (against the real difference in Mehl et al., arXiv:2010.07168). So a metal's formation energy can be about 0.1 eV too high for each Sn atom, as our fit to measured intermetallics also finds, with a wide scatter. That changes its energy above the hull only where elemental Sn is a competing phase.", "r²SCAN can give a metal moments that are too large, or that the real one lacks, and can choose the wrong order."], "caution": "Some of these results are doubtful; see the notes after them.", "values": {"log_moment_slope_with_log_volume": 1.31, "hydrostatic_bulk_modulus_GPa": 121}, "structure": {"cell": {"a": 5.346, "c": 8.567}, "sites": [["Sc", "1a", 0, 0, 0], ["Co", "6i", 0.5, 0, 0.2477], ["Sn", "2c", "1/3", "2/3", 0], ["Sn", "2d", "1/3", "2/3", 0.5], ["Sn", "2e", 0, 0, 0.3313]], "relaxed_in": "r²SCAN", "starting_structure": "a guess, made by putting other elements into another crystal's structure, and relaxing or resizing it with learned potentials"}, "ground_state": {"method": "r²SCAN", "program": "dft", "energy_above_hull_meV_per_atom": 90, "magnetic_order": "antiferromagnetic"}, "notes_on_the_results": {"notes": ["With 2% less and more volume (steps of 0.02 in ln V), and the shape and atoms relaxed, in the same magnetic order, the pressure changes by +2.55 and −2.30 GPa, which is a bulk modulus of 121 GPa. Each 1% of volume changes a by 0.37% and c by 0.27%.", "The integral of the spin density's size, which is 0.74 μB per atom, changes by −2.59% when squeezed and by +2.66% when stretched, so d ln m/d ln V is 1.31.", "Its elastic constants didn't settle whether the structure is mechanically stable, and these results are for it with its symmetry kept."]}, "run_times": {"this_property": ["r²SCAN relaxation in a fixed cell, 5 runs (26 atoms, 243 k-points, spin-polarised): from 54 s (1 step) to 3.2 min (4 steps) on 16 vCPUs (Intel Xeon), summing to 9.8 min."]}}